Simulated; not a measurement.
{"formula": "DyFeO3", "space_group": "Pnma", "property": "relaxed structure and ground state", "method": {"name": "r²SCAN+D3", "program": "our DFT code", "in_general": "The crystal is relaxed with density functional theory in our DFT code, a plane-wave PAW code, using r²SCAN+D3, with spin. That is r²SCAN, a meta-GGA functional, with the D3(BJ) correction for dispersion forces. DFT starts from a learned potential's guess (PET-MAD or PET-OMat) where that lies near the starting structure, and from the starting structure too where the guess goes far. A few collinear magnetic orders are tried wherever a moment survives, and the relaxation keeps the starting symmetry unless such an order lowers it. All this is at 0 K, for perfectly ordered crystals, without zero-point energy, spin–orbit coupling or a Hubbard U. D3 adds an attraction between pairs of atoms, whose strength goes by their elements and their numbers of neighbours. It is used with Becke–Johnson damping and without its three-body term. D4 has one, but its pair terms differ too, since they depend on charges and have other fitted numbers. In the binding between layers, chains or molecules, that difference outweighed the triples in about half of 38 crystals that we compared. For some elements the pairs' strength can change abruptly with the number of neighbours, which put steps of up to 75 meV per atom in the energies of their measured crystals as we scaled the cells. Such steps turned up with Cr, Mn, Fe, Co, Ni, Ge, Mo, Tc, Ru, Pd, In, Sn, W, Re, Tl and Pb, though seldom with some of them.", "caveats": ["Holding 4f in the core leaves false steps in formation energy. Beyond La's own error against measurement, our sesquioxides in plain r²SCAN are bound too weakly by 0.4 eV for each Pr, 0.25 for Nd and 0.1 for Sm, and too strongly by up to 0.1 for Tb to Er and 0.2 for Tm.", "The steps are smaller in alloys. The energy above competing phases mostly cancels these steps. A frozen 4f shell overstates the lanthanides' contraction. In our r²SCAN tests against measured cells, insulators' volumes were typically 2% too large with Pr or Nd and 1 to 2% too small with Dy to Tm, against 0.5% too large with Y, La or Lu.", "Our PAW files hold the 4f electrons of Dy in the core, as those of a trivalent ion, so its 4f moments and levels are left out unless a method treats that shell by name."]}, "notes": ["Dy is calculated as trivalent, with its 4f electrons held in the core, so their moment and levels are left out. Its PAW file is pslibrary's, regenerated by Quantum ESPRESSO 7.5's atomic code with an added f projector that was set by agreement with VASP.", "Holding 4f in the core leaves false steps in formation energy. Beyond La's own error against measurement, our sesquioxides in plain r²SCAN are bound too weakly by 0.4 eV for each Pr, 0.25 for Nd and 0.1 for Sm, and too strongly by up to 0.1 for Tb to Er and 0.2 for Tm. Gd's and Lu's, with 4f in the valence, are 0.15 and 0.2 too weak on that scale. The steps are smaller in alloys. The energy above competing phases mostly cancels these steps. A frozen 4f shell overstates the lanthanides' contraction. In our r²SCAN tests against measured cells, insulators' volumes were typically 2% too large with Pr or Nd and 1 to 2% too small with Dy to Tm, against 0.5% too large with Y, La or Lu.", "The dispersion term of r²SCAN+D3 can change abruptly with an atom's number of neighbours. As we scaled measured crystals' cells, this put steps of up to 43 meV per atom in the energies of some with Fe. We didn't check this crystal or its elements' references for such a step. One could make its cell and energy wrong."], "values": {"volume_Å3_per_atom": 11.07, "density_g_per_cm3": 7.99, "formation_energy_eV_per_atom": -2.876, "band_gap_eV": 1.63, "least_direct_gap_eV": 1.63, "magnetic_order_without_4f_moments": "antiferromagnetic", "net_spin_moment_without_4f_moments_μB_per_formula_unit": 0.0, "largest_atomic_spin_moment_without_4f_moments_μB": 3.79}, "structure": {"cell": {"a": 5.588, "b": 7.563, "c": 5.241}, "sites": [["Dy", "4c", 0.0713, 0.25, 0.4801], ["Fe", "4a", 0, 0, 0], ["O", "4c", 0.4615, 0.25, 0.6117], ["O", "8d", 0.1951, 0.5571, 0.6921]], "relaxed_in": "r²SCAN+D3", "starting_structure": "a measured one from the Crystallography Open Database", "before_relaxation": {"space_group": "Pnma", "cell": {"a": 5.596, "b": 7.629, "c": 5.301}, "sites": [["Dy", "4c", 0.0666, 0.25, 0.4828], ["Fe", "4a", 0, 0, 0], ["O", "4c", 0.4626, 0.25, 0.6081], ["O", "8d", 0.1967, 0.5557, 0.6925]]}}, "measured": ["Measured at 293 K: a = 5.596 Å, b = 7.629 Å and c = 5.301 Å (Streltsov and Ishizawa, Acta Crystallographica B, 1999; COD 2003125). The relaxed volume is 2.1% smaller. In the measured cell, the relaxed fractional coordinates put every atom within 0.03 Å of its measured place."], "notes_on_the_results": {"notes": ["Relaxed DyFeO₃: space group Pnma, 20 atoms in the primitive cell, 11.07 Å³ per atom, 7.99 g/cm³", "Neighbours: Dy has 8 O at 2.23 to 2.67 Å [1 more O at 3.16 Å]. Fe has 6 O (4 at 1.99 and 2 at 2.03 Å) [FeO₆ octahedron]. O1 has 2 Fe at 1.99 Å (143° apart) and 2 Dy at 2.23 and 2.29 Å. O2 has 2 Fe at 1.99 and 2.03 Å (145° apart) and 3 Dy (1 at 2.27, 1 at 2.47 and 1 at 2.67 Å). The shortest Dy–Fe distance is 3.05 Å, Dy–Dy 3.69 Å and Fe–Fe 3.78 Å.", "Formation energy: −2.876 eV per atom, from hcp Dy (space group P6_3/mmc, with weak ferromagnetic 5d moments in r²SCAN+D3), ferromagnetic bcc Fe (space group Im-3m) and O₂ molecules.", "Magnetism: antiferromagnetic, with no net moment. Spins are opposed in all of the Fe–Fe pairs at 3.78 Å and in all at 3.83 Å. The spins form alternating (110) layers, 2.2 Å apart. The pairs that O bridges at over 140° are Fe–O–Fe at 3.78 Å (143°) and 3.83 Å (145°), all opposed. The moments within atomic spheres, whose radii are about 0.4 of each atom's shortest bond and so grow with it, are Fe ±3.79 μB. Dy's 4f moment is left out, since its 4f electrons are held in the core.", "This is the lowest state found from 18 collinear starts. On the structure relaxed from parallel spins, rougher runs with fewer k-points give the states these energies in meV per Fe, by the share of Fe–Fe pairs that are opposed: this order (all at 3.80 Å, all at 3.84 Å and none at 5.26 Å), −278; half at 3.80 Å, all at 3.84 Å and none at 5.26 Å, −241; none at 3.80 Å, all at 3.84 Å and none at 5.26 Å, −201; all at 3.80 Å, half at 3.84 Å and none at 5.26 Å, −199; parallel, 0. With each relaxed and with the full k-points, this state lies 288 meV per Fe below parallel spins. The list leaves out further states, from −196 up.", "Band gap (r²SCAN+D3): 1.63 eV, direct, at the zone-boundary point k = (0, 0.5, 0.5). Here k is in the reciprocal axes of the conventional cell."]}, "run_times": {"this_calculation": ["Our DFT code, r²SCAN+D3 single point, 5 runs (20 atoms): from 10 s (72 k-points, spin-polarised, light settings) to 25 s (54 k-points, spin-polarised) on 4 vCPUs, summing to 91 s.", "Our DFT code, r²SCAN+D3 single point, 19 runs (spin-polarised): from 5 s (20 atoms, 72 k-points, light settings) to 40 s (40 atoms, 32 k-points, light settings) on 16 vCPUs, summing to 6.5 min.", "Our DFT code, r²SCAN+D3 relaxation, 2 runs (20 atoms, spin-polarised): 12 s (54 k-points, 6 steps) and 15 s (90 k-points, 5 steps) on 16 vCPUs (Intel Xeon).", "Our DFT code, r²SCAN+D3 single point with band energies, 2 runs (20 atoms, 200 k-points, spin-polarised): 26 s (bands at 101 k-points) and 32 s (bands at 35 k-points) on 16 vCPUs.", "s-dftd3, D3 dispersion energies at several volumes (20 atoms): 1 s on 4 vCPUs (AMD EPYC).", "Together these used 2.2 vCPU-hours."]}}